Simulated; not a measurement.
{"material": "amorphous Si₀.₈Ga₀.₂O₁.₉ on GaN", "family": "amorphous insulators on GaN and silicon carbide", "design": {"channel": "GaN", "host": "Si", "guest": "Ga", "share": 0.2, "nitrogen": 0}, "what": "one cell of amorphous Si₀.₈Ga₀.₂O₁.₉", "formula": "Ga8O76Si32", "method": "Quenched from the melt with the learned potential PET-MAD, which also gave the vibrations, and relaxed with its cell in r²SCAN (our DFT code). The gap with vibrations is from one snapshot, so its difference from the gap at rest is noisy. A gap is at Γ. It passes over one filled level for every 20 anions, and up to as many empty ones that are spread over fewer than ten atoms. The optical permittivity is from r²SCAN in VASP.", "check_against_measurements": {"summary": "Barriers for holes were compared with 18 photoemission values from three groups, mostly of simple oxides on GaN. A change of insulator within one group's values was 0.63 eV off, against 1.03 eV for predicting no change, but among the metal oxides alone it was hardly better than predicting no change. Barriers for electrons failed the same check (1.6 eV off, no better than no change), and oxynitrides, the interface's own dipole and the other properties are unchecked.", "properties": {"barrier for holes": {"bar": "missed, with an error in a change of 0.63 eV, where 0.5 was allowed and predicting no change gives 1.03", "least_change_taken_as_resolved": "0.65 eV"}}, "failed": {"barrier for electrons": "an error in a change of 1.63 eV, against a bar of 0.50 and 1.60 for predicting no change"}}, "known_limit": "Against 12 measured cases on GaN and SiC, ten of this method's conduction edges were within about 0.8 eV, as often high as low. MgO's was about 3 eV too low, and that of an oxide of Al and Ti 1.5 eV too high. So a change in the barrier for electrons between insulators was no better than predicting none.", "caveats": ["By our own rule, a cell is partly crystallised if its cations' strongest Bragg peak is over half a perfect crystal's. Glassy ones have 0.15 to 0.4 of it, and some lie between.", "The hybrid's gaps of these glasses can miss those of real films by about 2 eV either way. Silica's is 9.9 eV against a measured 8.9 (Afanas'ev and Stesmans, 2000), and MgO's barriers on GaN are 2.3 eV for holes and 0.1 for electrons, against a measured 1.2 and 2.8 (Supardan and colleagues, 2019)."], "quench_ps": 13.8, "partly_crystallised": false, "density_g_cm3": 2.584, "optical_permittivity_zz": 2.218, "gap_ev": {"r2scan": 4.458, "hse06": 5.68, "dielectric_dependent_pbe0": 8.612, "dielectric_dependent_pbe0_with_vibrations": 8.118}, "cations": {"Ga": {"anions_around": 4.125, "median_bond_angstrom": 1.822}, "Si": {"anions_around": 4.0, "median_bond_angstrom": 1.623}}, "largest_force_left_ev_angstrom": 0.057, "structure_from_learned_potential": {"lattice_angstrom": [[11.957, 0.0, 0.0], [0.0, 11.957, 0.0], [0.0, 0.0, 11.957]], "sites_fractional": [["O", 0.7076, 0.1123, 0.677], ["Si", 0.8307, 0.3018, 0.822], ["O", 0.3574, 0.0051, 0.5994], ["Si", 0.0558, 0.2303, 0.8915], ["Si", 0.2675, 0.8007, 0.2477], ["O", 0.3089, 0.4569, 0.008], ["O", 0.566, 0.5891, 0.6558], ["Si", 0.5076, 0.3291, 0.3484], ["Ga", 0.339, 0.8715, 0.9712], ["O", 0.1336, 0.3368, 0.9288], ["O", 0.9318, 0.0882, 0.6223], ["O", 0.9393, 0.6161, 0.0998], ["O", 0.2295, 0.5957, 0.3979], ["O", 0.3196, 0.7078, 0.9603], ["Si", 0.2627, 0.3361, 0.9639], ["O", 0.8349, 0.5208, 0.2754], ["O", 0.8043, 0.8862, 0.7951], ["Si", 0.7122, 0.1969, 0.3702], ["O", 0.1064, 0.1267, 0.9606], ["O", 0.2279, 0.9493, 0.9066], ["O", 0.245, 0.4729, 0.2083], ["Si", 0.274, 0.2919, 0.4031], ["O", 0.6886, 0.7617, 0.5715], ["Si", 0.5691, 0.5864, 0.1476], ["O", 0.1518, 0.0997, 0.1911], ["O", 0.8334, 0.4366, 0.8166], ["Si", 0.6834, 0.6292, 0.5989], ["Ga", 0.3548, 0.8629, 0.6418], ["O", 0.0684, 0.2177, 0.7585], ["Si", 0.173, 0.5021, 0.3193], ["O", 0.363, 0.7822, 0.3456], ["Ga", 0.732, 0.4227, 0.237], ["Si", 0.3973, 0.7261, 0.4607], ["O", 0.7685, 0.6499, 0.9571], ["O", 0.2005, 0.4681, 0.6156], ["Si", 0.6478, 0.1404, 0.7974], ["O", 0.2858, 0.2592, 0.077], ["O", 0.3954, 0.3541, 0.4211], ["O", 0.4757, 0.8146, 0.5402], ["O", 0.1702, 0.8765, 0.2948], ["Si", 0.2846, 0.119, 0.5977], ["O", 0.7068, 0.0773, 0.3084], ["Si", 0.8166, 0.1629, 0.6136], ["O", 0.6488, 0.4804, 0.1251], ["Si", 0.2674, 0.1598, 0.1771], ["O", 0.3432, 0.2191, 0.6702], ["Si", 0.8711, 0.7082, 0.0261], ["Si", 0.9361, 0.599, 0.2374], ["O", 0.0006, 0.8101, 0.7286], ["O", 0.3792, 0.5861, 0.7778], ["O", 0.8249, 0.8034, 0.1106], ["O", 0.5819, 0.2305, 0.4014], ["Si", 0.5858, 0.5741, 0.3871], ["Si", 0.4432, 0.9659, 0.1465], ["O", 0.3439, 0.8676, 0.152], ["O", 0.9251, 0.259, 0.9103], ["O", 0.0569, 0.253, 0.5469], ["O", 0.7157, 0.2404, 0.8603], ["O", 0.7614, 0.2851, 0.2821], ["Si", 0.9327, 0.8619, 0.8322], ["O", 0.4376, 0.5471, 0.1489], ["O", 0.1599, 0.076, 0.6319], ["O", 0.1727, 0.3852, 0.3986], ["O", 0.9434, 0.7711, 0.9318], ["O", 0.6203, 0.791, 0.8662], ["O", 0.6016, 0.915, 0.686], ["O", 0.0489, 0.5372, 0.2817], ["O", 0.5992, 0.6406, 0.2706], ["O", 0.2276, 0.6926, 0.1787], ["Si", 0.5033, 0.5317, 0.7618], ["Si", 0.0579, 0.6889, 0.7191], ["Si", 0.4245, 0.2754, 0.7628], ["O", 0.588, 0.4418, 0.3536], ["O", 0.4827, 0.3163, 0.2167], ["O", 0.7847, 0.5969, 0.6778], ["O", 0.5429, 0.9477, 0.2368], ["O", 0.3461, 0.2893, 0.8714], ["O", 0.302, 0.7272, 0.5603], ["Ga", 0.1981, 0.6027, 0.5461], ["Si", 0.6384, 0.6736, 0.9333], ["Si", 0.6511, 0.9562, 0.3218], ["Si", 0.8603, 0.836, 0.2392], ["O", 0.47, 0.6144, 0.4449], ["O", 0.9402, 0.4561, 0.6135], ["O", 0.0726, 0.6713, 0.5881], ["O", 0.0824, 0.9204, 0.0632], ["O", 0.3637, 0.8098, 0.7826], ["O", 0.7397, 0.8587, 0.299], ["O", 0.9204, 0.7238, 0.2899], ["O", 0.9367, 0.9448, 0.2532], ["O", 0.2818, 0.2494, 0.2766], ["O", 0.6875, 0.5778, 0.4742], ["O", 0.5796, 0.5682, 0.8686], ["Si", 0.8868, 0.5174, 0.7198], ["Ga", 0.0743, 0.3955, 0.5865], ["Ga", 0.0796, 0.9641, 0.2079], ["Si", 0.6042, 0.8648, 0.5611], ["O", 0.3785, 0.0825, 0.1712], ["O", 0.6478, 0.0222, 0.8648], ["O", 0.5218, 0.1845, 0.7826], ["O", 0.8481, 0.2692, 0.6913], ["O", 0.1796, 0.683, 0.7841], ["O", 0.5765, 0.6838, 0.0541], ["O", 0.483, 0.3983, 0.7407], ["Si", 0.1057, 0.9892, 0.9523], ["Ga", 0.3667, 0.3926, 0.1596], ["O", 0.4658, 0.9468, 0.0138], ["O", 0.9806, 0.5947, 0.7792], ["Ga", 0.3011, 0.5993, 0.0872], ["Si", 0.3073, 0.6907, 0.8222], ["Si", 0.0501, 0.1555, 0.6389], ["Si", 0.6703, 0.9021, 0.8054], ["O", 0.7834, 0.1899, 0.486], ["O", 0.2691, 0.1807, 0.4775], ["O", 0.0003, 0.9735, 0.8656], ["O", 0.6199, 0.9455, 0.4557]]}, "structure_after_r2scan": {"lattice_angstrom": [[11.974, 0.008, -0.448], [0.008, 11.915, 0.333], [-0.448, 0.333, 12.062]], "sites_fractional": [["O", 0.6955, 0.1213, 0.6825], ["Si", 0.8342, 0.2949, 0.8252], ["O", 0.3479, 0.002, 0.6242], ["Si", 0.0691, 0.2356, 0.8734], ["Si", 0.2648, 0.8058, 0.2302], ["O", 0.2987, 0.4731, 0.01], ["O", 0.564, 0.5865, 0.6647], ["Si", 0.5091, 0.3263, 0.3489], ["Ga", 0.3527, 0.8789, 0.9279], ["O", 0.1388, 0.3451, 0.9129], ["O", 0.9224, 0.0913, 0.6415], ["O", 0.9431, 0.618, 0.1118], ["O", 0.2434, 0.5811, 0.4186], ["O", 0.3304, 0.7125, 0.9518], ["Si", 0.2646, 0.3488, 0.9668], ["O", 0.8454, 0.5249, 0.2891], ["O", 0.804, 0.8807, 0.789], ["Si", 0.7133, 0.1938, 0.3706], ["O", 0.134, 0.1263, 0.9263], ["O", 0.2219, 0.9372, 0.8754], ["O", 0.2527, 0.484, 0.2199], ["Si", 0.2829, 0.2777, 0.4058], ["O", 0.6833, 0.7599, 0.5765], ["Si", 0.5688, 0.5986, 0.1533], ["O", 0.1399, 0.1186, 0.1713], ["O", 0.8423, 0.4297, 0.8282], ["Si", 0.6776, 0.6279, 0.6082], ["Ga", 0.3658, 0.853, 0.625], ["O", 0.067, 0.2461, 0.7375], ["Si", 0.1824, 0.495, 0.3262], ["O", 0.3456, 0.7606, 0.3391], ["Ga", 0.7367, 0.4317, 0.2511], ["Si", 0.3514, 0.6731, 0.4417], ["O", 0.7705, 0.6482, 0.9612], ["O", 0.1883, 0.453, 0.6215], ["Si", 0.6478, 0.1374, 0.8048], ["O", 0.2779, 0.2789, 0.0891], ["O", 0.4033, 0.343, 0.423], ["O", 0.4709, 0.8195, 0.5335], ["O", 0.1778, 0.8881, 0.2756], ["Si", 0.2782, 0.1166, 0.6206], ["O", 0.7168, 0.078, 0.3094], ["Si", 0.8058, 0.1657, 0.6234], ["O", 0.6464, 0.4917, 0.1382], ["Si", 0.2639, 0.163, 0.1747], ["O", 0.3312, 0.2137, 0.7004], ["Si", 0.874, 0.7096, 0.0286], ["Si", 0.9427, 0.6052, 0.2483], ["O", 0.9986, 0.8086, 0.7317], ["O", 0.3791, 0.5829, 0.7775], ["O", 0.8255, 0.8052, 0.1024], ["O", 0.5828, 0.2194, 0.3936], ["Si", 0.5795, 0.5694, 0.3939], ["Si", 0.4384, 0.9682, 0.1332], ["O", 0.3564, 0.8611, 0.1503], ["O", 0.9405, 0.2413, 0.9016], ["O", 0.0336, 0.2538, 0.5339], ["O", 0.7253, 0.2304, 0.8682], ["O", 0.7617, 0.2894, 0.2897], ["Si", 0.9339, 0.8595, 0.8301], ["O", 0.4359, 0.5634, 0.1462], ["O", 0.1501, 0.08, 0.6446], ["O", 0.1842, 0.3726, 0.393], ["O", 0.9476, 0.7694, 0.9359], ["O", 0.6187, 0.7871, 0.8568], ["O", 0.6056, 0.9203, 0.6731], ["O", 0.0602, 0.5468, 0.2996], ["O", 0.5947, 0.6437, 0.2793], ["O", 0.2151, 0.7019, 0.1604], ["Si", 0.5035, 0.5292, 0.7687], ["Si", 0.0557, 0.6889, 0.7206], ["Si", 0.422, 0.2752, 0.783], ["O", 0.59, 0.4385, 0.3605], ["O", 0.4761, 0.3249, 0.2177], ["O", 0.7837, 0.597, 0.6908], ["O", 0.5477, 0.9605, 0.2215], ["O", 0.357, 0.3002, 0.8927], ["O", 0.3019, 0.7084, 0.5606], ["Ga", 0.1868, 0.5946, 0.5679], ["Si", 0.639, 0.6728, 0.9363], ["Si", 0.6566, 0.9573, 0.3125], ["Si", 0.8634, 0.8426, 0.2288], ["O", 0.4619, 0.5959, 0.4442], ["O", 0.9348, 0.4592, 0.6276], ["O", 0.065, 0.6733, 0.5904], ["O", 0.1066, 0.9301, 0.0508], ["O", 0.3698, 0.8077, 0.7757], ["O", 0.7466, 0.8646, 0.2853], ["O", 0.9273, 0.7312, 0.2902], ["O", 0.9402, 0.9518, 0.2282], ["O", 0.2929, 0.2169, 0.2924], ["O", 0.6795, 0.5732, 0.4889], ["O", 0.5781, 0.5647, 0.8796], ["Si", 0.8883, 0.516, 0.7317], ["Ga", 0.0579, 0.3809, 0.6079], ["Ga", 0.08, 0.9772, 0.1869], ["Si", 0.5975, 0.8637, 0.5528], ["O", 0.3651, 0.0802, 0.1498], ["O", 0.652, 0.0111, 0.8623], ["O", 0.5218, 0.1843, 0.8032], ["O", 0.8364, 0.2749, 0.6933], ["O", 0.1843, 0.6789, 0.7791], ["O", 0.5827, 0.6923, 0.053], ["O", 0.4807, 0.3964, 0.75], ["Si", 0.1164, 0.9889, 0.9316], ["Ga", 0.3658, 0.4128, 0.1587], ["O", 0.4598, 0.956, 0.0021], ["O", 0.9874, 0.5922, 0.7868], ["Ga", 0.2989, 0.6204, 0.0787], ["Si", 0.3136, 0.6883, 0.8181], ["Si", 0.0401, 0.1585, 0.6334], ["Si", 0.6715, 0.8985, 0.7958], ["O", 0.7791, 0.1871, 0.4927], ["O", 0.2689, 0.1815, 0.4995], ["O", 0.9976, 0.975, 0.8574], ["O", 0.6241, 0.9358, 0.4412]]}, "run_times": ["r²SCAN and HSE06 on the channel's crystal in our DFT code (4 atoms): 11 s on 16 vCPUs (Intel Xeon).", "melt, quench and vibrations of the glass with PET-MAD, 6 runs (116 atoms): 928 to 2,333 s each on 4 vCPUs (AMD EPYC, Intel Xeon).", "r²SCAN relaxation of the glass in our DFT code, 6 runs (116 atoms): 116 to 770 s each on 16 vCPUs (AMD EPYC, Intel Xeon).", "levels of the glass in our DFT code, once with HSE06 and twice with dielectric-dependent PBE0, 6 runs (116 atoms): 387 to 1,150 s each on 16 vCPUs (AMD EPYC, Intel Xeon).", "melt and quench of the insulator on the channel with PET-MAD, 10 runs (293 atoms): 918 to 1,964 s each on 16 vCPUs (AMD EPYC, Intel Xeon).", "r²SCAN relaxation of the stack in our DFT code, 10 runs (383 atoms): 296 to 545 s each on 16 vCPUs (AMD EPYC, Intel Xeon)."]}